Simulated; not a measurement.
{"formula": "CaMgAu6", "space_group": "Pmm2", "property": "optical response and colour of a metal", "method": {"name": "r²SCAN", "program": "dft", "known_error": "In our tests on 21 metals, its reflectance near 633 nm missed the measured one by 4 percentage points in the median, but by 19 to 28 in copper, TiN and AuAl₂, and in an earlier test by 38 in VN."}, "notes": ["The spectrum is that of independent particles, without local fields or spin–orbit coupling. The free electrons' damping isn't calculated, but taken as 0.1 eV. The transitions between bands are smeared by 0.1 eV, and their lifetimes, which would smooth peaks and dips, are left out.", "A reflectance is a flat surface's at normal incidence, and the colour is that of its mirror reflection in daylight. They and ε are means over polarisations. The film is free-standing and has that mean ε, and the sunlight is AM1.5G. The sphere is far smaller than the wavelength, and a value for a range is a mean over photon energy.", "r²SCAN puts the filled d bands of Au too high, so any transitions from them begin too low, in a true metal by some tenths of an eV.", "The lowest plasmon is taken as the first energy at which ε₁ rises through zero with an ε₂ under 2, or under 5 if that zero is sharp."], "values": {"unscreened_plasma_energy_of_free_electrons_eV": 6.28, "least_unscreened_plasma_energy_over_polarisations_eV": 5.79, "polarisation_of_plasmon_and_onset": "along a", "lowest_plasmon_eV": null, "interband_onset_eV": null, "reflectance_percent": {"450 nm": 58, "550 nm": 75, "633 nm": 80, "650 nm": 80}, "permittivity_at_633_nm": {"ε1": -17, "ε2": 9.8}, "interband_ε2": {"0.5 eV": 95, "0.75 eV": 63, "1 eV": 39, "1.25 eV": 26, "1.5 eV": 19, "2 eV": 8.7, "3 eV": 5.2, "5 eV": 4.9}, "plasmonic_quality_−ε1/ε2_at_633_nm": 1.7, "colour_CIELAB": {"L*": 89, "a*": -2, "b*": 14, "C*": 14}, "sunlight_absorbed_by_an_opaque_piece_percent": 24, "daylight_through_a_10_nm_film_percent": 40, "width_of_hyperbolic_range_eV": 0.0, "absorption_of_a_small_sphere_in_water_um2_per_um3": {"400 to 700 nm": 31, "700 to 1350 nm": 2.6}, "mean_interband_ε2_from_800_to_2500_nm": 44}, "structure": {"cell": {"a": 4.857, "b": 5.911, "c": 5.159}, "sites": [["Ca", "1a", 0, 0, 0], ["Mg", "1d", 0.5, 0.5, 0.3214], ["Au", "1b", 0, 0.5, 0.0015], ["Au", "1c", 0.5, 0, 0.353], ["Au", "2g", 0, 0.2606, 0.4947], ["Au", "2h", 0.5, 0.2585, 0.8313]], "relaxed_in": "r²SCAN", "starting_structure": "a calculated one from the Alexandria database"}, "ground_state": {"method": "r²SCAN", "program": "dft", "energy_above_hull_meV_per_atom": 40, "magnetic_order": "none"}, "notes_on_the_results": {"notes": ["The free electrons' plasma energy is 6.28 eV (6.7 along a, 5.8 along b and 6.3 along c). The plasmon is given for light polarised along a, where the crystal conducts best. That polarisation's ε₁ first rises through zero at 5.84 eV, but with an ε₂ of 4.2 that is too damped to count as a plasmon. With such a loss a zero counts only if its width is under a fifth of its energy, and this one's width is more than that energy. That polarisation has no plasmon up to 23 eV.", "For light polarised along a, the ε₂ of the transitions between bands is already over 1 at 0.3 eV, the lowest energy that is looked at, so no onset is given.", "The absorption of a small sphere of it in water has no strong, clear peak between 0.5 and 5 eV, but rises to 82 μm² per μm³ by 5 eV. The sphere's plasmon needs ε₁ near −3.5 and a small ε₂.", "From 5.45 eV to 7.77 eV, ε₁ is negative for one polarisation and positive for another. But to count as hyperbolic it has to be larger in size than ε₂ in both, and no such range is 0.05 eV wide. Within that stretch it comes nearest at 6.05 eV, where ε is 0.19 + 4.2i along a, 0.36 + 3.9i along b and −0.38 + 4.1i along c."]}, "run_times": {"this_property": ["r²SCAN single point with independent-particle optics (8 atoms, 420 k-points, 210-point k-mesh for the optics, 119 bands, k·p interpolation between the k-points): 1.7 min on 4 vCPUs (AMD EPYC)."]}}